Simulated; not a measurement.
{"formula": "Sr2Pt4GaGe3", "space_group": "P-4m2", "property": "orbital make-up of the electronic states", "method": {"name": "r²SCAN, with Löwdin's projections of the states", "program": "our DFT code", "known_error": "In our tests on 61 crystals, our DFT code and VASP agreed within 0.05 eV on a centre and 1 point on a share nine times in ten, but another choice of orbitals often changes a share by 10 to 60% of itself, and typically moves a centre by 0.1 eV, or by 0.3 for an early metal's d and 0.7 for a metal's p."}, "notes": ["Our DFT code projects the states on free atoms' orbitals, made orthogonal by Löwdin's method, and our own script averages over energy, so counts and shares are approximate.", "A shell's centre is the mean energy of the middle 80% of its filled states, over all its element's atoms, and its marks are the means around their 10% and 90% points. Its count includes its share of the bonds, so a formally empty shell has one too.", "Energies are from the Fermi level, and states are counted down to −12 eV, or −17 for Ga 4s, Ga 4p, Ge 4s and Ge 4p. A shell may have gaps between its marks, so its centre is a mean and needn't be a level. Weight in a distant band can pull a mark far out, and the centre too.", "Densities of states are of both spins, and are converged to about 5%, except beside narrow peaks and in dips. Those at the Fermi level are averaged over about 0.1 eV, so beside a steep edge they take in its tail.", "The rest of the states lies in shells that aren't named, such as most elements' outer s, or in no orbital, as between the atoms. Most metals' empty p shells aren't projected on, so their neighbours' counts and shares take in part of that weight.", "The empty d shell of Sr is projected on for the shares, and not for the counts.", "The d shell of Sr is wide enough to take in part of the neighbours' states, so its weight at the Fermi level can be too high.", "These states are calculated without spin–orbit coupling, which would split Pt 5d."], "values": {"filled_shells": {"Pt 5d": {"electrons_per_atom": 9.1, "centre_eV": -3.68, "lower_mark_eV": -5.4, "upper_mark_eV": -1.9}, "Ga 4s": {"electrons_per_atom": 1.3, "centre_eV": -6.55, "lower_mark_eV": -9.1, "upper_mark_eV": -1.5}, "Ga 4p": {"electrons_per_atom": 2.2, "centre_eV": -3.39, "lower_mark_eV": -8.0, "upper_mark_eV": -0.3}, "Ge 4s": {"electrons_per_atom": 1.5, "centre_eV": -9.06, "lower_mark_eV": -10.6, "upper_mark_eV": -2.4}, "Ge 4p": {"electrons_per_atom": 3.0, "centre_eV": -3.7, "lower_mark_eV": -6.2, "upper_mark_eV": -0.5}}, "states_at_the_fermi_level_per_eV_per_atom": 0.5, "mean_states_per_eV_per_atom_in_ranges_from_the_fermi_level": {"−1.5 to 0 eV": 0.45, "−0.3 to 0 eV": 0.53, "0 to 0.3 eV": 0.44, "0 to 1.5 eV": 0.38}, "shares_at_the_fermi_level_percent": {"Ge 4p": 30, "Pt 5d": 28, "Sr 4d": 19, "Ga 4p": 10, "Ge 4s": 4, "Ga 4s": 1, "the rest": 9}, "states_at_the_fermi_level_per_eV_per_atom_of_its_element": {"Sr 4d": 0.47, "Pt 5d": 0.35, "Ga 4s": 0.041, "Ga 4p": 0.49, "Ge 4s": 0.059, "Ge 4p": 0.49}}, "structure": {"cell": {"a": 4.402, "c": 10.152}, "sites": [["Sr", "2g", 0, 0.5, 0.2519], ["Pt", "1a", 0, 0, 0], ["Pt", "1b", 0.5, 0.5, 0], ["Pt", "2g", 0, 0.5, 0.6266], ["Ga", "1c", 0.5, 0.5, 0.5], ["Ge", "1d", 0, 0, 0.5], ["Ge", "2g", 0, 0.5, 0.8744]], "relaxed_in": "r²SCAN", "starting_structure": "a calculated one from the Alexandria database"}, "ground_state": {"method": "r²SCAN", "program": "our DFT code", "energy_above_hull_meV_per_atom": 1, "magnetic_order": "none"}, "notes_on_the_results": {"notes": ["Within 1.5 eV of the Fermi level the density of states, per eV and atom and averaged over about 0.1 eV, is highest (0.67) at −0.45 eV. It stays above half of that from −0.97 to +1.23 eV. Within 1.5 eV of the Fermi level it is lowest (0.31) at +1.45 eV."]}, "run_times": {"this_property": ["Our DFT code, r²SCAN single point with density of states, 2 runs (10 atoms, 256 k-points, 1,575-point k-mesh for the density of states): 22 to 36 s each on 16 vCPUs (AMD EPYC).", "Of these, the runs added for the analysis of the shells (methods run: r²SCAN) used 9.6 vCPU-minutes.", "Of these, the runs added for the analysis of the Fermi level (methods run: r²SCAN) used 5.9 vCPU-minutes.", "A calculation may also rest on runs that weren't added for it."]}}